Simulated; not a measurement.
{"formula": "Os3Sn7", "space_group": "Im-3m", "property": "Bader charges", "method": {"name": "r²SCAN, with Bader's analysis of the density", "program": "our DFT code", "known_error": "In our tests on over 100 crystals, our DFT code's and VASP's mean charges of an element differed by 0.01 e in the median, and by about 0.3 e at most, in perchlorates, where our DFT code's match a calculation with all the electrons."}, "notes": ["A Bader charge is not an oxidation state: in a salt it's usually smaller, and in an alloy it also counts how the atoms share the space.", "Our own script averages the atoms' charges, and gives any maximum of the density on a bond between two like atoms of a non-metal or metalloid to those atoms.", "Electrons between the atoms, as in an electride, count as an atom's unless the density has a maximum there.", "The values leave out spin–orbit coupling.", "The remaining notes are on the crystal's structure and ground state.", "The measured crystal that matches it was made under high pressure, and may be only metastable at normal pressure.", "r²SCAN puts grey tin, the reference for Sn, about 0.1 eV per atom too far below white tin, the metal (against the real difference in Mehl et al., arXiv:2010.07168). So a metal's formation energy can be about 0.1 eV too high for each Sn atom, as our fit to measured intermetallics also finds, with a wide scatter. That changes its energy above the hull only where elemental Sn is a competing phase."], "structure": {"cell": {"a": 9.43}, "sites": [["Os", "12e", 0.3439, 0, 0], ["Sn", "12d", 0.25, 0, 0.5], ["Sn", "16f", 0.1605, 0.1605, 0.1605]], "relaxed_in": "r²SCAN", "starting_structure": "a measured one from the Crystallography Open Database"}, "values": {"mean_charges_e": {"Os": -1.1, "Sn": 0.47}, "mean_basin_volumes_Å3": {"Os": 21.8, "Sn": 20.6}}, "ground_state": {"method": "r²SCAN", "program": "our DFT code", "energy_above_hull_meV_per_atom": 52, "magnetic_order": "none"}, "run_times": {"this_property": ["Our DFT code, r²SCAN single point with Bader charges (20 atoms, 6×6×6 k-mesh): 62 s on 4 vCPUs (AMD EPYC)."]}}